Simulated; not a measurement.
{"formula": "LaGdH2Cl4", "space_group": "P-6m2", "property": "band gap", "method": {"name": "HSE06, without phonons or spin–orbit coupling", "program": "dft", "known_error": "In our tests on ten ionic halides to which it gave 4 to 6 eV, HSE06 was 1.1 to 2.6 eV narrower than the measured band gap."}, "notes": ["Whether the gap is direct is judged in the zone of the magnetic cell, which is 4 times as large as the crystal's primitive cell and folds its bands.", "HSE06 with spin–orbit coupling isn't set up here for magnets.", "The remaining notes are on the crystal's structure and ground state.", "r²SCAN+rVV10 can choose the wrong magnetic order, or give one to a crystal that really has none."], "values": {"band_gap_eV": 5.3, "gap_type": "indirect, but nearly direct", "least_direct_gap_eV": 5.32, "band_gap_with_spin_orbit_eV": null}, "structure": {"cell": {"a": 3.911, "c": 12.896}, "sites": [["La", "1a", 0, 0, 0], ["Gd", "1b", 0, 0, 0.5], ["H", "1c", "1/3", "2/3", 0], ["H", "1f", "2/3", "1/3", 0.5], ["Cl", "2h", "1/3", "2/3", 0.3669], ["Cl", "2i", "2/3", "1/3", 0.1416]], "relaxed_in": "r²SCAN+rVV10", "starting_structure": "a calculated one from the Open Quantum Materials Database"}, "ground_state": {"method": "r²SCAN+rVV10", "program": "dft", "energy_above_hull_meV_per_atom": 32, "band_gap_eV": 3.63, "magnetic_order": "antiferromagnetic"}, "run_times": {"this_property": ["HSE06 single point with band energies (32 atoms, 15 k-points, bands at 7 k-points, spin-polarised): 2.5 min on 32 vCPUs (AMD EPYC)."]}}